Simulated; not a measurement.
{"formula": "CaCoNi2Ga4", "space_group": "R-3m", "property": "relaxed structure and formation energy", "method": {"name": "r²SCAN", "program": "dft", "known_error": "On magnetic metals in our tests, it missed measured formation enthalpies by 0.08 eV per atom and volumes by 2% on average. Its competing phases and elements may have used any of our builds. Put on one zero, their energies agreed within 0.13 meV per atom in nine of ten, but about one magnetic run in fifty ended in another state."}, "notes": ["A learned potential took the relaxation's first steps, and DFT finished it. No distortion of lower symmetry was looked for, except any that an order of spins or orbitals brings, so the crystal may be unstable against one.", "The hull is built from a list of measured and predicted phases of these elements, in the same method. Most of those were relaxed by a learned potential and then loosely by DFT, which in a few left the potential's cell as it was.", "In our tests the cohesive energies of 22 transition metals missed by 0.4 eV per atom on average, and a compound carries its elements' errors in proportion.", "The states at the Fermi level are averaged over about 0.1 eV.", "A label such as Ga1 counts that element's sites, in the structure's order.", "Our list of phases has no other structure of this formula, so none was compared.", "r²SCAN puts the magnetic metals Cr, Fe and Co too low in energy beside many of their compounds, so one that has been made can seem unstable, most of all where that element is among its competing phases. In our tests, the formation energies of CoSb, Co₂P, Zr₂Co, HfCo₂, FeGe, FeSi and Cr₃Si lay about 0.1 to 0.2 eV per atom above measured ones, but those of Pt's alloys with Cr or Fe (CrPt₃, FePt, FePt₃ and Fe₃Pt) lay about as far below.", "r²SCAN can give a metal moments that are too large, or that the real one lacks, and can choose the wrong order."], "caution": "Some of these results are doubtful; see the notes after them.", "structure": {"cell": {"a": 4.024, "c": 26.734}, "sites": [["Ca", "3a", 0, 0, 0], ["Co", "3b", 0, 0, 0.5], ["Ni", "6c", 0, 0, 0.2281], ["Ga", "6c", 0, 0, 0.1335], ["Ga", "6c", 0, 0, 0.408]], "relaxed_in": "r²SCAN", "before_relaxation": {"source": "a calculated one from the Alexandria database", "space_group": "R-3m", "cell": {"a": 4.056, "c": 27.08}, "sites": [["Ca", "3a", 0, 0, 0], ["Co", "3b", 0, 0, 0.5], ["Ni", "6c", 0, 0, 0.2272], ["Ga", "6c", 0, 0, 0.1336], ["Ga", "6c", 0, 0, 0.4069]]}}, "values": {"formation_energy_eV_per_atom": -0.378, "energy_above_hull_meV_per_atom": 61, "cohesive_energy_eV_per_atom": 3.81, "band_gap_eV": 0.0, "states_at_fermi_level_per_eV_per_atom": 0.36, "unenhanced_sommerfeld_coefficient_mJ_per_K2_per_mol_of_atoms": 0.84, "density_g_per_cm3": 6.58, "volume_Å3_per_atom": 15.62, "magnetic_order": "ferromagnetic", "kind_of_order_is_decided_in_this_method": true, "net_moment_μB_per_formula_unit": 1.14, "dimensions_of_bonding": 3, "is_polar": false, "nearest_neighbours_Å": {"Ni–Ga": 2.44, "Co–Ga": 2.46, "Ca–Ga": 3.06}, "neighbours": {"Ca": "6 Ga at 3.06 Å [octahedron, angles 82 to 98°]", "Co": "8 Ga (2 at 2.46 and 6 at 2.49 Å) and 6 Ni at 2.85 Å", "Ni": "7 Ga (3 at 2.44, 3 at 2.46 and 1 at 2.53 Å) and 3 Co at 2.85 Å", "Ga1": "4 Ni (3 at 2.44 and 1 at 2.53 Å), 3 Co at 2.49 Å and 3 Ga at 2.80 Å", "Ga2": "1 Co at 2.46 Å, 3 Ni at 2.46 Å, 3 Ga at 2.80 Å and 3 Ca at 3.06 Å"}, "shortest_distances_of_other_pairs_Å": {"Ca–Ni": 3.65}, "lowest_mixture_of_other_formulas": [{"formula": "CaNi2Ga3", "space_group": "Cmcm", "share_of_atoms": 0.375, "formation_energy_eV_per_atom": -0.514, "structure_is_from": "the Materials Project"}, {"formula": "Ni2Ga3", "space_group": "P-3m1", "share_of_atoms": 0.312, "formation_energy_eV_per_atom": -0.426, "structure_is_from": "the Materials Project"}, {"formula": "CaGa2", "space_group": "P6_3/mmc", "share_of_atoms": 0.188, "formation_energy_eV_per_atom": -0.601, "structure_is_from": "the Materials Project"}, {"formula": "Co", "share_of_atoms": 0.125}], "energy_above_that_mixture_meV_per_atom": 61}, "notes_on_the_results": {"notes": ["The formation energy is relative to fcc Ca, ferromagnetic fcc Co (lower in r²SCAN than its usual form), ferromagnetic fcc Ni and α-Ga.", "A non-collinear magnetic order, of which none was calculated, is likely to be lower."]}, "run_times": {"relaxation_and_ground_state": ["The learned potential PET-OMat, first guess at the structure, which DFT may not use (8 atoms): 8 s on 4 vCPUs (AMD EPYC).", "r²SCAN single point, 6 runs (8 atoms): from 6 s (338 k-points, light settings) to 14 s (400 k-points, spin-polarised, light settings) on 4 vCPUs (AMD EPYC), summing to 64 s.", "r²SCAN single point, 10 runs (spin-polarised): from 10 s (16 atoms, 196 k-points, light settings) to 74 s (32 atoms, 256 k-points) on 16 vCPUs (AMD EPYC), summing to 4.6 min.", "r²SCAN relaxation, 3 runs (spin-polarised, 5 steps): from 11 s (8 atoms, 392 k-points) to 53 s (16 atoms, 512 k-points) on 16 vCPUs (AMD EPYC), summing to 1.8 min.", "r²SCAN single point with band energies (8 atoms, 1,024 k-points, bands at 208 k-points, spin-polarised): 20 s on 16 vCPUs (AMD EPYC).", "Together these used 1.9 vCPU-hours."]}}